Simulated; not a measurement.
{"series": "on β-Si₃N₄(0001) with 6.0 NH₂ and 6.0 NH per nm²: first MEt₃ binds at N–H and loses Et as C₂H₆; and in this step N₂H₄ replaces the grafted group's Et with NHNH₂, releasing C₂H₆", "what_changes": "the central atom M", "about": "These values are gathered from the members' own records, and the series may have further members that aren't given here. A pair of members is compared in the methods that have both. The methods disagree on it if two put it in opposite orders, each by more than any stated margin, and it's otherwise too close to tell if one is within that margin. Signs are counted likewise. A percentage is null where the mean size is within the margin. Agreement between methods doesn't show that they're right.", "quantities": [{"quantity": "the barrier from the lowest earlier minimum on the surface to the saddle, in eV", "methods_and_checks": [{"for": ["Al"], "about": "Plane-wave PAW DFT on slabs in VASP 6.6.1, with no zero-point terms. A learned potential proposed the structures, r²SCAN+rVV10 converged them, and any other method is a single point on those. This sort of step missed our check against measurements. Against 4 measured apparent activation energies, of silanes with silica's OH and of water with Al–CH₃, with zero-point terms added, r²SCAN+rVV10 was off by 0.27 eV on average (31% of their mean size), and too low in 2. On the same structures the error was 0.26 eV (30%) in HSE06-D3(BJ), 0.28 eV (33%) in rev-vdW-DF2, 0.48 eV (56%) in RPBE. Of 5 differences over 0.3 eV between those cases, r²SCAN+rVV10 had the right sign in 3, and was off by 0.45 eV (55%) on average. One reference was measured in supercritical CO₂, and one is our slope through two measured rates. No barrier of a metal precursor, or on a nitride, was checked. As a rough test of energies, one molecule's ligand exchanges in r²SCAN+rVV10 released this share of a whole cycle's measured heat, which includes the film's condensation: 72% for Al₂O₃. These checks, and any counts of repeated searches, are from calculations in our DFT code, another code. On our DFT code's structures for 81 cases, VASP's barriers and energies differed from that code's by a mean 0.016 eV in r²SCAN+rVV10 (1.4% of their mean size), by 0.009 eV or less in HSE06-D3(BJ) and RPBE (under 1%), and by 0.031 eV in rev-vdW-DF2 (3%). In the 38 quickest of 64 cases that were repeated whole, r²SCAN+rVV10's values differed by a median 0.013 eV (1%). But three of those searches ended with another path or site, and had values up to fourfold, or 1.5 eV, apart. RPBE has no dispersion term, so can put a state that dispersion binds, as it does a large adsorbed molecule, far too high. The methods' agreement is therefore also counted without it."}, {"for": ["Ga"], "about": "Plane-wave PAW DFT on slabs in VASP 6.6.1, with no zero-point terms. A learned potential proposed the structures, r²SCAN+rVV10 converged them, and any other method is a single point on those. This sort of step missed our check against measurements. Against 4 measured apparent activation energies, of silanes with silica's OH and of water with Al–CH₃, with zero-point terms added, r²SCAN+rVV10 was off by 0.27 eV on average (31% of their mean size), and too low in 2. On the same structures the error was 0.26 eV (30%) in HSE06-D3(BJ), 0.28 eV (33%) in rev-vdW-DF2, 0.48 eV (56%) in RPBE. Of 5 differences over 0.3 eV between those cases, r²SCAN+rVV10 had the right sign in 3, and was off by 0.45 eV (55%) on average. One reference was measured in supercritical CO₂, and one is our slope through two measured rates. No barrier of a metal precursor, or on a nitride, was checked. As a rough test of energies, one molecule's ligand exchanges in r²SCAN+rVV10 released this share of a whole cycle's measured heat, which includes the film's condensation: 72% for Al₂O₃. These checks, and any counts of repeated searches, are from calculations in our DFT code, another code. On our DFT code's structures for 81 cases, VASP's barriers and energies differed from that code's by a mean 0.016 eV in r²SCAN+rVV10 (1.4% of their mean size), by 0.009 eV or less in HSE06-D3(BJ) and RPBE (under 1%), and by 0.031 eV in rev-vdW-DF2 (3%). In the 38 quickest of 64 cases that were repeated whole, r²SCAN+rVV10's values differed by a median 0.013 eV (1%). But three of those searches ended with another path or site, and had values up to fourfold, or 1.5 eV, apart. RPBE has no dispersion term, so can put a state that dispersion binds, as it does a large adsorbed molecule, far too high. The methods' agreement is therefore also counted without it. A value “on a cluster” is a hybrid's on the slab, corrected to the named method on a cluster that is cut from it, and so isn't independent of that hybrid's."}], "members": [{"member": "Al", "note": "Its own record lists a doubt.", "r²SCAN+rVV10": 1.49, "HSE06-D3(BJ)": 1.5, "rev-vdW-DF2": 1.45, "RPBE": 1.45}, {"member": "Ga", "r²SCAN+rVV10": 1.71, "CCSD(T) on a cluster": 1.92, "HSE06-D3(BJ)": 1.77, "rev-vdW-DF2": 1.66, "RPBE": 1.62, "ωB97M-V on a cluster": 1.89}], "agreement": {"margin": 0.03, "all methods but RPBE and CCSD(T) on a cluster and ωB97M-V on a cluster": {"on_each_member's_sign": {"agree": 2, "disagree": 0}, "on_each_pair's_order": {"agree": 1, "disagree": 0}}, "all methods": {"on_each_member's_sign": {"agree": 2, "disagree": 0}, "on_each_pair's_order": {"agree": 1, "disagree": 0}}, "HSE06-D3(BJ) against r²SCAN+rVV10": {"on_each_member's_sign": {"agree": 2, "disagree": 0}, "on_each_pair's_order": {"agree": 1, "disagree": 0}, "mean_difference": 0.035, "mean_absolute_difference_as_percent_of_the_mean_size": 2.2, "mean_absolute_difference_in_changes_between_members_as_percent_of_their_mean_size": 22.7}, "rev-vdW-DF2 against r²SCAN+rVV10": {"on_each_member's_sign": {"agree": 2, "disagree": 0}, "on_each_pair's_order": {"agree": 1, "disagree": 0}, "mean_difference": -0.045, "mean_absolute_difference_as_percent_of_the_mean_size": 2.8, "mean_absolute_difference_in_changes_between_members_as_percent_of_their_mean_size": 4.5}, "RPBE against r²SCAN+rVV10": {"on_each_member's_sign": {"agree": 2, "disagree": 0}, "on_each_pair's_order": {"agree": 1, "disagree": 0}, "mean_difference": -0.065, "mean_absolute_difference_as_percent_of_the_mean_size": 4.1, "mean_absolute_difference_in_changes_between_members_as_percent_of_their_mean_size": 22.7}}}, {"quantity": "the largest rise on the whole way from the reactants to the products, any desorption included, in eV", "methods_and_checks": [{"for": ["Al"], "about": "Plane-wave PAW DFT on slabs in VASP 6.6.1, with no zero-point terms. A learned potential proposed the structures, r²SCAN+rVV10 converged them, and any other method is a single point on those. This sort of step missed our check against measurements. Against 4 measured apparent activation energies, of silanes with silica's OH and of water with Al–CH₃, with zero-point terms added, r²SCAN+rVV10 was off by 0.27 eV on average (31% of their mean size), and too low in 2. On the same structures the error was 0.26 eV (30%) in HSE06-D3(BJ), 0.28 eV (33%) in rev-vdW-DF2, 0.48 eV (56%) in RPBE. Of 5 differences over 0.3 eV between those cases, r²SCAN+rVV10 had the right sign in 3, and was off by 0.45 eV (55%) on average. One reference was measured in supercritical CO₂, and one is our slope through two measured rates. No barrier of a metal precursor, or on a nitride, was checked. As a rough test of energies, one molecule's ligand exchanges in r²SCAN+rVV10 released this share of a whole cycle's measured heat, which includes the film's condensation: 72% for Al₂O₃. These checks, and any counts of repeated searches, are from calculations in our DFT code, another code. On our DFT code's structures for 81 cases, VASP's barriers and energies differed from that code's by a mean 0.016 eV in r²SCAN+rVV10 (1.4% of their mean size), by 0.009 eV or less in HSE06-D3(BJ) and RPBE (under 1%), and by 0.031 eV in rev-vdW-DF2 (3%). In the 38 quickest of 64 cases that were repeated whole, r²SCAN+rVV10's values differed by a median 0.013 eV (1%). But three of those searches ended with another path or site, and had values up to fourfold, or 1.5 eV, apart. RPBE has no dispersion term, so can put a state that dispersion binds, as it does a large adsorbed molecule, far too high. The methods' agreement is therefore also counted without it."}, {"for": ["Ga"], "about": "Plane-wave PAW DFT on slabs in VASP 6.6.1, with no zero-point terms. A learned potential proposed the structures, r²SCAN+rVV10 converged them, and any other method is a single point on those. This sort of step missed our check against measurements. Against 4 measured apparent activation energies, of silanes with silica's OH and of water with Al–CH₃, with zero-point terms added, r²SCAN+rVV10 was off by 0.27 eV on average (31% of their mean size), and too low in 2. On the same structures the error was 0.26 eV (30%) in HSE06-D3(BJ), 0.28 eV (33%) in rev-vdW-DF2, 0.48 eV (56%) in RPBE. Of 5 differences over 0.3 eV between those cases, r²SCAN+rVV10 had the right sign in 3, and was off by 0.45 eV (55%) on average. One reference was measured in supercritical CO₂, and one is our slope through two measured rates. No barrier of a metal precursor, or on a nitride, was checked. As a rough test of energies, one molecule's ligand exchanges in r²SCAN+rVV10 released this share of a whole cycle's measured heat, which includes the film's condensation: 72% for Al₂O₃. These checks, and any counts of repeated searches, are from calculations in our DFT code, another code. On our DFT code's structures for 81 cases, VASP's barriers and energies differed from that code's by a mean 0.016 eV in r²SCAN+rVV10 (1.4% of their mean size), by 0.009 eV or less in HSE06-D3(BJ) and RPBE (under 1%), and by 0.031 eV in rev-vdW-DF2 (3%). In the 38 quickest of 64 cases that were repeated whole, r²SCAN+rVV10's values differed by a median 0.013 eV (1%). But three of those searches ended with another path or site, and had values up to fourfold, or 1.5 eV, apart. RPBE has no dispersion term, so can put a state that dispersion binds, as it does a large adsorbed molecule, far too high. The methods' agreement is therefore also counted without it. A value “on a cluster” is a hybrid's on the slab, corrected to the named method on a cluster that is cut from it, and so isn't independent of that hybrid's."}], "members": [{"member": "Al", "note": "Its own record lists a doubt.", "r²SCAN+rVV10": 1.49, "HSE06-D3(BJ)": 1.5, "rev-vdW-DF2": 1.45, "RPBE": 1.45}, {"member": "Ga", "r²SCAN+rVV10": 1.71, "CCSD(T) on a cluster": 1.92, "HSE06-D3(BJ)": 1.77, "rev-vdW-DF2": 1.66, "RPBE": 1.62, "ωB97M-V on a cluster": 1.89}], "agreement": {"margin": 0.03, "all methods but RPBE and CCSD(T) on a cluster and ωB97M-V on a cluster": {"on_each_member's_sign": {"agree": 2, "disagree": 0}, "on_each_pair's_order": {"agree": 1, "disagree": 0}}, "all methods": {"on_each_member's_sign": {"agree": 2, "disagree": 0}, "on_each_pair's_order": {"agree": 1, "disagree": 0}}, "HSE06-D3(BJ) against r²SCAN+rVV10": {"on_each_member's_sign": {"agree": 2, "disagree": 0}, "on_each_pair's_order": {"agree": 1, "disagree": 0}, "mean_difference": 0.035, "mean_absolute_difference_as_percent_of_the_mean_size": 2.2, "mean_absolute_difference_in_changes_between_members_as_percent_of_their_mean_size": 22.7}, "rev-vdW-DF2 against r²SCAN+rVV10": {"on_each_member's_sign": {"agree": 2, "disagree": 0}, "on_each_pair's_order": {"agree": 1, "disagree": 0}, "mean_difference": -0.045, "mean_absolute_difference_as_percent_of_the_mean_size": 2.8, "mean_absolute_difference_in_changes_between_members_as_percent_of_their_mean_size": 4.5}, "RPBE against r²SCAN+rVV10": {"on_each_member's_sign": {"agree": 2, "disagree": 0}, "on_each_pair's_order": {"agree": 1, "disagree": 0}, "mean_difference": -0.065, "mean_absolute_difference_as_percent_of_the_mean_size": 4.1, "mean_absolute_difference_in_changes_between_members_as_percent_of_their_mean_size": 22.7}}}, {"quantity": "the saddle's energy from the gas, in eV", "methods_and_checks": [{"for": ["Al"], "about": "Plane-wave PAW DFT on slabs in VASP 6.6.1, with no zero-point terms. A learned potential proposed the structures, r²SCAN+rVV10 converged them, and any other method is a single point on those. This sort of step missed our check against measurements. Against 4 measured apparent activation energies, of silanes with silica's OH and of water with Al–CH₃, with zero-point terms added, r²SCAN+rVV10 was off by 0.27 eV on average (31% of their mean size), and too low in 2. On the same structures the error was 0.26 eV (30%) in HSE06-D3(BJ), 0.28 eV (33%) in rev-vdW-DF2, 0.48 eV (56%) in RPBE. Of 5 differences over 0.3 eV between those cases, r²SCAN+rVV10 had the right sign in 3, and was off by 0.45 eV (55%) on average. One reference was measured in supercritical CO₂, and one is our slope through two measured rates. No barrier of a metal precursor, or on a nitride, was checked. As a rough test of energies, one molecule's ligand exchanges in r²SCAN+rVV10 released this share of a whole cycle's measured heat, which includes the film's condensation: 72% for Al₂O₃. These checks, and any counts of repeated searches, are from calculations in our DFT code, another code. On our DFT code's structures for 81 cases, VASP's barriers and energies differed from that code's by a mean 0.016 eV in r²SCAN+rVV10 (1.4% of their mean size), by 0.009 eV or less in HSE06-D3(BJ) and RPBE (under 1%), and by 0.031 eV in rev-vdW-DF2 (3%). In the 38 quickest of 64 cases that were repeated whole, r²SCAN+rVV10's values differed by a median 0.013 eV (1%). But three of those searches ended with another path or site, and had values up to fourfold, or 1.5 eV, apart. RPBE has no dispersion term, so can put a state that dispersion binds, as it does a large adsorbed molecule, far too high. The methods' agreement is therefore also counted without it."}, {"for": ["Ga"], "about": "Plane-wave PAW DFT on slabs in VASP 6.6.1, with no zero-point terms. A learned potential proposed the structures, r²SCAN+rVV10 converged them, and any other method is a single point on those. This sort of step missed our check against measurements. Against 4 measured apparent activation energies, of silanes with silica's OH and of water with Al–CH₃, with zero-point terms added, r²SCAN+rVV10 was off by 0.27 eV on average (31% of their mean size), and too low in 2. On the same structures the error was 0.26 eV (30%) in HSE06-D3(BJ), 0.28 eV (33%) in rev-vdW-DF2, 0.48 eV (56%) in RPBE. Of 5 differences over 0.3 eV between those cases, r²SCAN+rVV10 had the right sign in 3, and was off by 0.45 eV (55%) on average. One reference was measured in supercritical CO₂, and one is our slope through two measured rates. No barrier of a metal precursor, or on a nitride, was checked. As a rough test of energies, one molecule's ligand exchanges in r²SCAN+rVV10 released this share of a whole cycle's measured heat, which includes the film's condensation: 72% for Al₂O₃. These checks, and any counts of repeated searches, are from calculations in our DFT code, another code. On our DFT code's structures for 81 cases, VASP's barriers and energies differed from that code's by a mean 0.016 eV in r²SCAN+rVV10 (1.4% of their mean size), by 0.009 eV or less in HSE06-D3(BJ) and RPBE (under 1%), and by 0.031 eV in rev-vdW-DF2 (3%). In the 38 quickest of 64 cases that were repeated whole, r²SCAN+rVV10's values differed by a median 0.013 eV (1%). But three of those searches ended with another path or site, and had values up to fourfold, or 1.5 eV, apart. RPBE has no dispersion term, so can put a state that dispersion binds, as it does a large adsorbed molecule, far too high. The methods' agreement is therefore also counted without it. A value “on a cluster” is a hybrid's on the slab, corrected to the named method on a cluster that is cut from it, and so isn't independent of that hybrid's."}], "members": [{"member": "Al", "note": "Its own record lists a doubt.", "r²SCAN+rVV10": 0.93, "HSE06-D3(BJ)": 0.99, "rev-vdW-DF2": 0.95, "RPBE": 1.4}, {"member": "Ga", "r²SCAN+rVV10": 1.12, "CCSD(T) on a cluster": 1.37, "HSE06-D3(BJ)": 1.2, "rev-vdW-DF2": 1.1, "RPBE": 1.54, "ωB97M-V on a cluster": 1.35}], "agreement": {"margin": 0.03, "all methods but RPBE and CCSD(T) on a cluster and ωB97M-V on a cluster": {"on_each_member's_sign": {"agree": 2, "disagree": 0}, "on_each_pair's_order": {"agree": 1, "disagree": 0}}, "all methods": {"on_each_member's_sign": {"agree": 2, "disagree": 0}, "on_each_pair's_order": {"agree": 1, "disagree": 0}}, "HSE06-D3(BJ) against r²SCAN+rVV10": {"on_each_member's_sign": {"agree": 2, "disagree": 0}, "on_each_pair's_order": {"agree": 1, "disagree": 0}, "mean_difference": 0.07, "mean_absolute_difference_as_percent_of_the_mean_size": 6.8, "mean_absolute_difference_in_changes_between_members_as_percent_of_their_mean_size": 10.5}, "rev-vdW-DF2 against r²SCAN+rVV10": {"on_each_member's_sign": {"agree": 2, "disagree": 0}, "on_each_pair's_order": {"agree": 1, "disagree": 0}, "mean_difference": 0.0, "mean_absolute_difference_as_percent_of_the_mean_size": 2.0, "mean_absolute_difference_in_changes_between_members_as_percent_of_their_mean_size": 21.1}, "RPBE against r²SCAN+rVV10": {"on_each_member's_sign": {"agree": 2, "disagree": 0}, "on_each_pair's_order": {"agree": 1, "disagree": 0}, "mean_difference": 0.445, "mean_absolute_difference_as_percent_of_the_mean_size": 43.4, "mean_absolute_difference_in_changes_between_members_as_percent_of_their_mean_size": 26.3}}}, {"quantity": "the adsorption energy, in eV", "methods_and_checks": [{"for": ["Al"], "about": "Plane-wave PAW DFT on slabs in VASP 6.6.1, with no zero-point terms. A learned potential proposed the structures, r²SCAN+rVV10 converged them, and any other method is a single point on those. This sort of step missed our check against measurements. Against 4 measured apparent activation energies, of silanes with silica's OH and of water with Al–CH₃, with zero-point terms added, r²SCAN+rVV10 was off by 0.27 eV on average (31% of their mean size), and too low in 2. On the same structures the error was 0.26 eV (30%) in HSE06-D3(BJ), 0.28 eV (33%) in rev-vdW-DF2, 0.48 eV (56%) in RPBE. Of 5 differences over 0.3 eV between those cases, r²SCAN+rVV10 had the right sign in 3, and was off by 0.45 eV (55%) on average. One reference was measured in supercritical CO₂, and one is our slope through two measured rates. No barrier of a metal precursor, or on a nitride, was checked. As a rough test of energies, one molecule's ligand exchanges in r²SCAN+rVV10 released this share of a whole cycle's measured heat, which includes the film's condensation: 72% for Al₂O₃. These checks, and any counts of repeated searches, are from calculations in our DFT code, another code. On our DFT code's structures for 81 cases, VASP's barriers and energies differed from that code's by a mean 0.016 eV in r²SCAN+rVV10 (1.4% of their mean size), by 0.009 eV or less in HSE06-D3(BJ) and RPBE (under 1%), and by 0.031 eV in rev-vdW-DF2 (3%). In the 38 quickest of 64 cases that were repeated whole, r²SCAN+rVV10's values differed by a median 0.013 eV (1%). But three of those searches ended with another path or site, and had values up to fourfold, or 1.5 eV, apart. RPBE has no dispersion term, so can put a state that dispersion binds, as it does a large adsorbed molecule, far too high. The methods' agreement is therefore also counted without it."}, {"for": ["Ga"], "about": "Plane-wave PAW DFT on slabs in VASP 6.6.1, with no zero-point terms. A learned potential proposed the structures, r²SCAN+rVV10 converged them, and any other method is a single point on those. This sort of step missed our check against measurements. Against 4 measured apparent activation energies, of silanes with silica's OH and of water with Al–CH₃, with zero-point terms added, r²SCAN+rVV10 was off by 0.27 eV on average (31% of their mean size), and too low in 2. On the same structures the error was 0.26 eV (30%) in HSE06-D3(BJ), 0.28 eV (33%) in rev-vdW-DF2, 0.48 eV (56%) in RPBE. Of 5 differences over 0.3 eV between those cases, r²SCAN+rVV10 had the right sign in 3, and was off by 0.45 eV (55%) on average. One reference was measured in supercritical CO₂, and one is our slope through two measured rates. No barrier of a metal precursor, or on a nitride, was checked. As a rough test of energies, one molecule's ligand exchanges in r²SCAN+rVV10 released this share of a whole cycle's measured heat, which includes the film's condensation: 72% for Al₂O₃. These checks, and any counts of repeated searches, are from calculations in our DFT code, another code. On our DFT code's structures for 81 cases, VASP's barriers and energies differed from that code's by a mean 0.016 eV in r²SCAN+rVV10 (1.4% of their mean size), by 0.009 eV or less in HSE06-D3(BJ) and RPBE (under 1%), and by 0.031 eV in rev-vdW-DF2 (3%). In the 38 quickest of 64 cases that were repeated whole, r²SCAN+rVV10's values differed by a median 0.013 eV (1%). But three of those searches ended with another path or site, and had values up to fourfold, or 1.5 eV, apart. RPBE has no dispersion term, so can put a state that dispersion binds, as it does a large adsorbed molecule, far too high. The methods' agreement is therefore also counted without it. A value “on a cluster” is a hybrid's on the slab, corrected to the named method on a cluster that is cut from it, and so isn't independent of that hybrid's."}], "members": [{"member": "Al", "note": "Its own record lists a doubt.", "r²SCAN+rVV10": -0.56, "HSE06-D3(BJ)": -0.51, "rev-vdW-DF2": -0.49, "RPBE": -0.05}, {"member": "Ga", "r²SCAN+rVV10": -0.59, "CCSD(T) on a cluster": -0.55, "HSE06-D3(BJ)": -0.57, "rev-vdW-DF2": -0.55, "RPBE": -0.07, "ωB97M-V on a cluster": -0.54}], "agreement": {"margin": 0.03, "all methods but RPBE and CCSD(T) on a cluster and ωB97M-V on a cluster": {"on_each_member's_sign": {"agree": 2, "disagree": 0}, "on_each_pair's_order": {"agree": 0, "disagree": 0, "too_close_to_tell": 1}}, "all methods": {"on_each_member's_sign": {"agree": 2, "disagree": 0}, "on_each_pair's_order": {"agree": 0, "disagree": 0, "too_close_to_tell": 1}}, "HSE06-D3(BJ) against r²SCAN+rVV10": {"on_each_member's_sign": {"agree": 2, "disagree": 0}, "on_each_pair's_order": {"agree": 0, "disagree": 0, "too_close_to_tell": 1}, "mean_difference": 0.035, "mean_absolute_difference_as_percent_of_the_mean_size": 6.1, "mean_absolute_difference_in_changes_between_members_as_percent_of_their_mean_size": null}, "rev-vdW-DF2 against r²SCAN+rVV10": {"on_each_member's_sign": {"agree": 2, "disagree": 0}, "on_each_pair's_order": {"agree": 0, "disagree": 0, "too_close_to_tell": 1}, "mean_difference": 0.055, "mean_absolute_difference_as_percent_of_the_mean_size": 9.6, "mean_absolute_difference_in_changes_between_members_as_percent_of_their_mean_size": null}, "RPBE against r²SCAN+rVV10": {"on_each_member's_sign": {"agree": 2, "disagree": 0}, "on_each_pair's_order": {"agree": 0, "disagree": 0, "too_close_to_tell": 1}, "mean_difference": 0.515, "mean_absolute_difference_as_percent_of_the_mean_size": 89.6, "mean_absolute_difference_in_changes_between_members_as_percent_of_their_mean_size": null}}}, {"quantity": "the reaction energy, in eV", "methods_and_checks": [{"for": ["Al"], "about": "Plane-wave PAW DFT on slabs in VASP 6.6.1, with no zero-point terms. A learned potential proposed the structures, r²SCAN+rVV10 converged them, and any other method is a single point on those. This sort of step missed our check against measurements. Against 4 measured apparent activation energies, of silanes with silica's OH and of water with Al–CH₃, with zero-point terms added, r²SCAN+rVV10 was off by 0.27 eV on average (31% of their mean size), and too low in 2. On the same structures the error was 0.26 eV (30%) in HSE06-D3(BJ), 0.28 eV (33%) in rev-vdW-DF2, 0.48 eV (56%) in RPBE. Of 5 differences over 0.3 eV between those cases, r²SCAN+rVV10 had the right sign in 3, and was off by 0.45 eV (55%) on average. One reference was measured in supercritical CO₂, and one is our slope through two measured rates. No barrier of a metal precursor, or on a nitride, was checked. As a rough test of energies, one molecule's ligand exchanges in r²SCAN+rVV10 released this share of a whole cycle's measured heat, which includes the film's condensation: 72% for Al₂O₃. These checks, and any counts of repeated searches, are from calculations in our DFT code, another code. On our DFT code's structures for 81 cases, VASP's barriers and energies differed from that code's by a mean 0.016 eV in r²SCAN+rVV10 (1.4% of their mean size), by 0.009 eV or less in HSE06-D3(BJ) and RPBE (under 1%), and by 0.031 eV in rev-vdW-DF2 (3%). In the 38 quickest of 64 cases that were repeated whole, r²SCAN+rVV10's values differed by a median 0.013 eV (1%). But three of those searches ended with another path or site, and had values up to fourfold, or 1.5 eV, apart. RPBE has no dispersion term, so can put a state that dispersion binds, as it does a large adsorbed molecule, far too high. The methods' agreement is therefore also counted without it."}, {"for": ["Ga"], "about": "Plane-wave PAW DFT on slabs in VASP 6.6.1, with no zero-point terms. A learned potential proposed the structures, r²SCAN+rVV10 converged them, and any other method is a single point on those. This sort of step missed our check against measurements. Against 4 measured apparent activation energies, of silanes with silica's OH and of water with Al–CH₃, with zero-point terms added, r²SCAN+rVV10 was off by 0.27 eV on average (31% of their mean size), and too low in 2. On the same structures the error was 0.26 eV (30%) in HSE06-D3(BJ), 0.28 eV (33%) in rev-vdW-DF2, 0.48 eV (56%) in RPBE. Of 5 differences over 0.3 eV between those cases, r²SCAN+rVV10 had the right sign in 3, and was off by 0.45 eV (55%) on average. One reference was measured in supercritical CO₂, and one is our slope through two measured rates. No barrier of a metal precursor, or on a nitride, was checked. As a rough test of energies, one molecule's ligand exchanges in r²SCAN+rVV10 released this share of a whole cycle's measured heat, which includes the film's condensation: 72% for Al₂O₃. These checks, and any counts of repeated searches, are from calculations in our DFT code, another code. On our DFT code's structures for 81 cases, VASP's barriers and energies differed from that code's by a mean 0.016 eV in r²SCAN+rVV10 (1.4% of their mean size), by 0.009 eV or less in HSE06-D3(BJ) and RPBE (under 1%), and by 0.031 eV in rev-vdW-DF2 (3%). In the 38 quickest of 64 cases that were repeated whole, r²SCAN+rVV10's values differed by a median 0.013 eV (1%). But three of those searches ended with another path or site, and had values up to fourfold, or 1.5 eV, apart. RPBE has no dispersion term, so can put a state that dispersion binds, as it does a large adsorbed molecule, far too high. The methods' agreement is therefore also counted without it. A value “on a cluster” is a hybrid's on the slab, corrected to the named method on a cluster that is cut from it, and so isn't independent of that hybrid's."}], "members": [{"member": "Al", "note": "Its own record lists a doubt.", "r²SCAN+rVV10": -1.54, "HSE06-D3(BJ)": -1.41, "rev-vdW-DF2": -1.47, "RPBE": -1.47}, {"member": "Ga", "r²SCAN+rVV10": -1.1, "HSE06-D3(BJ)": -0.98, "rev-vdW-DF2": -1.04, "RPBE": -1.06}], "agreement": {"margin": 0.03, "all methods but RPBE": {"on_each_member's_sign": {"agree": 2, "disagree": 0}, "on_each_pair's_order": {"agree": 1, "disagree": 0}}, "all methods": {"on_each_member's_sign": {"agree": 2, "disagree": 0}, "on_each_pair's_order": {"agree": 1, "disagree": 0}}, "HSE06-D3(BJ) against r²SCAN+rVV10": {"on_each_member's_sign": {"agree": 2, "disagree": 0}, "on_each_pair's_order": {"agree": 1, "disagree": 0}, "mean_difference": 0.125, "mean_absolute_difference_as_percent_of_the_mean_size": 9.5, "mean_absolute_difference_in_changes_between_members_as_percent_of_their_mean_size": 2.3}, "rev-vdW-DF2 against r²SCAN+rVV10": {"on_each_member's_sign": {"agree": 2, "disagree": 0}, "on_each_pair's_order": {"agree": 1, "disagree": 0}, "mean_difference": 0.065, "mean_absolute_difference_as_percent_of_the_mean_size": 4.9, "mean_absolute_difference_in_changes_between_members_as_percent_of_their_mean_size": 2.3}, "RPBE against r²SCAN+rVV10": {"on_each_member's_sign": {"agree": 2, "disagree": 0}, "on_each_pair's_order": {"agree": 1, "disagree": 0}, "mean_difference": 0.055, "mean_absolute_difference_as_percent_of_the_mean_size": 4.2, "mean_absolute_difference_in_changes_between_members_as_percent_of_their_mean_size": 6.8}}}]}